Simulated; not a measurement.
{"formula": "Sr2B2O5", "space_group": "Immm", "property": "band gap", "method": {"name": "HSE06, without phonons or spin–orbit coupling, but for the values that name the coupling", "program": "dft", "known_error": "In our tests on crystals other than halides to which it gave 4 to 6 eV, HSE06 missed 14 measured band gaps by 0.4 eV on average, nearly always too narrow, and 28 edges of absorption by as much, either way."}, "caution": "The crystal's structure or ground state is in some doubt; see the notes after the results.", "values": {"band_gap_eV": 4.76, "gap_type": "direct", "valence_top_at": "Γ", "conduction_bottom_at": "Γ", "least_direct_gap_eV": 4.76, "band_gap_with_spin_orbit_eV": 4.76}, "structure": {"cell": {"a": 3.771, "b": 5.58, "c": 13.446}, "sites": [["Sr", "4i", 0, 0, 0.3227], ["B", "4i", 0, 0, 0.1026], ["O", "2a", 0, 0, 0], ["O", "8l", 0, 0.2126, 0.1538]], "relaxed_in": "r²SCAN", "starting_structure": "a calculated one from the Alexandria database"}, "ground_state": {"method": "r²SCAN", "program": "dft", "energy_above_hull_meV_per_atom": 91, "band_gap_eV": 3.62, "magnetic_order": "none"}, "notes_on_the_results": {"notes": ["Spin–orbit coupling doesn't change the gap in r²SCAN on this structure, and so is taken not to change HSE06's.", "The remaining notes are on the crystal's structure and ground state.", "Another structure of this formula, a measured one (COD 1510800) in space group P2_1/c, lies 88 meV per atom below the crystal."]}, "run_times": {"this_property": ["HSE06 single point with band energies (9 atoms, 48 k-points, bands at 2 k-points): 6 s on 16 vCPUs (Intel Xeon).", "r²SCAN+SOC single point with band energies (9 atoms, 64 k-points, with a search for the band edges over many further k-points): 9 s on 16 vCPUs (Intel Xeon).", "Together these used 4.0 vCPU-minutes.", "Of these, the runs added for a study of the band edges with spin–orbit coupling (methods run: r²SCAN+SOC) used 2.4 vCPU-minutes.", "A calculation may also rest on runs that weren't added for it."]}}